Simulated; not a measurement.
{"formula": "CuPd2Cl6", "space_group": "C2/c", "property": "electric field gradients and quadrupole couplings", "method": {"name": "r²SCAN+U+rVV10 (U = 3 eV on Cu)", "program": "dft", "known_error": "In our tests on 74 crystals, none a known magnet or with a U, 83 quadrupole couplings lay typically 10% from the measured ones, but small ones can be far off, and in four salts with nearly degenerate d orbitals Fe's Mössbauer splittings were mostly 1.6 to 3 times too large."}, "notes": ["The gradients are for atoms at rest. Vzz is the tensor's principal value of largest size. A coupling is the size of eQVzz/h, for the isotope's tabulated quadrupole moment Q (Stone, IAEA, INDC(NDS)-0833, 2021). A site's number counts its element's sites in the structure's order.", "The gradients are those of the magnetic state, whose order, uneven filling of the orbitals or slight distortion can give a site a gradient or an asymmetry that the structure's symmetry forbids. Where it makes a site's atoms differ, the largest is given. An NQR line leaves out the hyperfine field of that order, which would split it.", "The remaining notes are on the crystal's structure and ground state.", "In our tests on five chlorides and bromides, the gap in r²SCAN with a U was up to 1.5 eV too narrow.", "r²SCAN+U+rVV10 can choose the wrong magnetic order, or give one to a crystal that really has none.", "Where Cu is beyond divalent, the gap and the moments can be false: r²SCAN with a U gave both to LaCuO₃, whose films are paramagnetic metals (Wang et al., arXiv:2504.07369, 2025)."], "caution": "Some of these results are doubtful; see the notes after them.", "structure": {"cell": {"a": 7.487, "b": 10.779, "c": 10.106, "beta": 99.11}, "sites": [["Cu", "4e", 0, 0.0477, 0.25], ["Pd", "8f", 0.1, 0.3916, 0.1087], ["Cl", "8f", 0.0969, 0.3942, 0.594], ["Cl", "8f", 0.1066, 0.1777, 0.1038], ["Cl", "8f", 0.1947, 0.1006, 0.6967]], "relaxed_in": "r²SCAN+U+rVV10 (U = 3 eV on Cu)", "starting_structure": "a calculated one from the Alexandria database"}, "values": {"sites": {"Cu": {"Vzz_1e21_V_per_m2": -8.0, "asymmetry": 0.03, "Vzz_axis": "at 73° to its shortest bond (to Cl)", "isotope": "63Cu", "quadrupole_coupling_size_MHz": 42.5, "highest_NQR_line_MHz": 21.3}, "Pd": {"Vzz_1e21_V_per_m2": null}, "Cl1": {"Vzz_1e21_V_per_m2": -18.9, "asymmetry": 0.27, "isotope": "35Cl", "quadrupole_coupling_size_MHz": 37.4, "highest_NQR_line_MHz": 18.9}, "Cl2": {"Vzz_1e21_V_per_m2": 17.4, "asymmetry": 0.87, "isotope": "35Cl", "quadrupole_coupling_size_MHz": 34.4, "highest_NQR_line_MHz": 19.3}, "Cl3": {"Vzz_1e21_V_per_m2": -18.5, "asymmetry": 0.68, "isotope": "35Cl", "quadrupole_coupling_size_MHz": 36.6, "highest_NQR_line_MHz": 19.6}}}, "ground_state": {"method": "r²SCAN+U+rVV10", "program": "dft", "energy_above_hull_meV_per_atom": 60, "magnetic_order": "antiferromagnetic"}, "notes_on_the_results": {"notes": ["In 10²¹ V/m², Vzz comes out as −20.9 (asymmetry 0.03) at Pd. That isn't given as a value, since it's what is left of large parts that cancel, on which our codes have disagreed.", "By Löwdin's projections, Cu's d orbitals hold 9.51 electrons, and dxy + dx²−y² − (dxz + dyz)/2 − dz² is −0.42, with z along the axis of Vzz. These counts move charge from anions to cations, so they compare only between sites with like neighbours, and to about 0.03 electron. A positive imbalance makes Vzz more positive, but uneven p orbitals, which aren't counted, often outweigh it.", "Where the asymmetry is near 1, Vzz's sign and axis say little.", "The remaining notes are on the crystal's structure and ground state.", "The crystal's relaxation moved far from the starting structure.", "The electrons with a U may settle in several states, and this is the lowest that a search found in this cell."]}, "run_times": {"this_property": ["r²SCAN+U+rVV10 single point with electric field gradients (18 atoms, 96 k-points, spin-polarised): 2.2 min on 16 vCPUs (Intel Xeon).", "r²SCAN+U+rVV10 single point (18 atoms, 96 k-points, spin-polarised): 2.2 min on 16 vCPUs (Intel Xeon).", "Together these used 70 vCPU-minutes."]}}